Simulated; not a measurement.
{"formula": "CaGa2As2", "space_group": "P6_3/mmc", "property": "refractive index and optical absorption", "method": {"name": "r²SCAN by independent particles, moved to HSE06's gap, without excitons, local fields, phonons or spin–orbit coupling", "program": "dft", "known_error": "In our tests on 54 crystals with direct gaps over 1.2 eV, it missed the refractive index measured below the gap by 3% on average, while Abbe numbers were about a quarter too high, and absorption near the edge was often only half the measured."}, "caution": "Some of these results are doubtful; see the notes after them.", "structure": {"cell": {"a": 3.975, "c": 16.729}, "sites": [["Ca", "2a", 0, 0, 0], ["Ga", "4f", "1/3", "2/3", 0.1769], ["As", "4f", "1/3", "2/3", 0.6153]], "relaxed_in": "r²SCAN", "starting_structure": "a guess, made by putting other elements into another crystal's structure, and relaxing or resizing it with learned potentials"}, "values": {"refractive_index_at_long_wavelengths": 3.39, "electronic_permittivity": 11.5, "refractive_index_at_589_nm": 3.97, "refractive_index_at_589_nm_by_polarisation": {"across c": 3.97, "along c": 3.98}, "birefringence_at_long_wavelengths": 0.147, "birefringence_at_589_nm": 0.014, "abbe_number": null, "onset_of_direct_absorption_at_1_per_μm_eV": 1.09, "onset_above_band_gap_eV": 0.61, "onset_of_direct_absorption_at_10_per_μm_eV": 2.42, "direct_absorption_at_589_nm_per_μm": 5.2, "efficiency_of_an_ideal_solar_cell_0.5_μm_thick_by_direct_absorption_percent": 9.4}, "ground_state": {"method": "r²SCAN", "program": "dft", "energy_above_hull_meV_per_atom": 0, "magnetic_order": "none"}, "notes_on_the_results": {"notes": ["Every transition is moved up by 0.23 eV, which makes the least direct gap 0.67 eV, as in HSE06. The band gap in HSE06 is 0.48 eV, and without phonons nothing is absorbed between the two.", "The transition across r²SCAN's least direct gap, at Γ, is allowed: its Kane energy 2|p|²/m is 3.13 eV, as a mean over polarisations (0.00 across c and 9.4 along c).", "Direct absorption that is under 1 per μm, but can still matter in a thick piece, begins at the least direct gap of 0.67 eV.", "Some polarisation reaches 1 per μm at 0.70 eV, and at 1.87 eV all of them do, a spread of 1.16 eV. By axis, it is first reached at 1.87 eV across c and 0.70 eV along c.", "Up to 8 eV, the mean ε₂, smoothed by 0.1 eV, has a peak of 25 at 3.8 eV.", "Light of 589 nm lies above the direct gap, so the index there is the real part of a complex one, which we haven't tested and which can change fast with the wavelength. The mean index rises by 0.5072 from 656 to 486 nm, for an Abbe number of 5.9, which doesn't count, since the crystal absorbs at or near those wavelengths.", "Sunlight (AM1.5G) offers 66.8 mA/cm² above the band gap of 0.48 eV, of which a film 500 nm thick on a mirror, with no reflection at its front, absorbs 47.2 by direct transitions. With only the radiative loss of a perfect absorber with that gap, a film's efficiency would be 9.4%.", "The onsets share the error of HSE06's gap. In our tests on 27 semiconductors to which it gave under 1 eV, HSE06 missed the measured gap by 0.2 eV on average.", "The remaining notes are on the crystal's structure and ground state.", "In r²SCAN, a gap as narrow as this crystal's is often half the real one, or less."]}, "run_times": {"this_property": ["HSE06 single point with band energies, 2 runs (10 atoms, 98 k-points): 40 s (bands at 3 k-points) and 41 s (bands at 2 k-points) on 16 vCPUs (AMD EPYC).", "r²SCAN single point with independent-particle optics, 2 runs (10 atoms, 243 k-points): 10 s (1 k-point for the optics, 23 empty bands) and 4.6 min (53 empty bands, k·p interpolation between the k-points) on 4 vCPUs (AMD EPYC).", "Together these used 41 vCPU-minutes."]}}